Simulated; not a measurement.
{"formula": "Mg2P2Se6", "space_group": "C2/m", "property": "infrared spectrum", "method": {"name": "r²SCAN+rVV10, from the harmonic vibrations at Γ and the Born charges, with the response to a field in r²SCAN", "program": "dft", "known_error": "In our tests of r²SCAN on 200 measured infrared and Raman lines of 41 crystals, half of the frequencies were within 1.6% and nine in ten within 7%, soft ones worst, but no intensity was compared with a measurement."}, "notes": ["By symmetry, the optical modes are 8Ag + 7Bg, seen in Raman spectra alone; and 5Au + 7Bu, seen in infrared spectra alone.", "Only a few kinds of bond are examined in naming a mode's motion, so it may also stretch others.", "The lines are at their harmonic, transverse frequencies. Stability away from Γ wasn't calculated. Intensities are areas, averaged over directions and for a mole of the formula as it's written. A relative one has the largest as 100, and is null where symmetry forbids the line. Brackets give the direction of the field that is absorbed. Only the main shares of the kinetic energy are given.", "The remaining notes are on the crystal's structure and ground state.", "The gap in r²SCAN+rVV10 is typically 20 to 30% too narrow, by our tests."], "caution": "Some of these results are doubtful; see the notes after them.", "values": {"infrared_active_lines": 12, "strongest_line_cm-1": 216, "its_intensity_km_per_mol": 658, "total_intensity_km_per_mol": 2364, "highest_polar_longitudinal_frequency_cm-1": 459, "lines": [{"frequency_cm-1": 51, "symmetry": "Bg", "relative_intensity": null, "raman_active": true, "kinetic_energy": "Se 86%", "motion": "turns P₂Se₆ groups"}, {"frequency_cm-1": 84, "symmetry": "Ag", "relative_intensity": null, "raman_active": true, "kinetic_energy": "Se 94%", "motion": "turns P₂Se₆ groups"}, {"frequency_cm-1": 85, "symmetry": "Bg", "relative_intensity": null, "raman_active": true, "kinetic_energy": "Se 94%", "motion": "turns P₂Se₆ groups"}, {"frequency_cm-1": 107, "symmetry": "Au (∥ b)", "relative_intensity": 0, "raman_active": false, "kinetic_energy": "Se 100%", "motion": "bends P₂Se₆ groups"}, {"frequency_cm-1": 115, "symmetry": "Bu (⊥ b)", "relative_intensity": 1, "raman_active": false, "kinetic_energy": "Se 98%", "motion": "bends P₂Se₆ groups"}, {"frequency_cm-1": 115, "symmetry": "Au (∥ b)", "relative_intensity": 1, "raman_active": false, "kinetic_energy": "Se 98%", "motion": "bends P₂Se₆ groups"}, {"frequency_cm-1": 125, "symmetry": "Bg", "relative_intensity": null, "raman_active": true, "kinetic_energy": "Se 93%", "motion": "bends P₂Se₆ groups"}, {"frequency_cm-1": 127, "symmetry": "Ag", "relative_intensity": null, "raman_active": true, "kinetic_energy": "Se 92%", "motion": "bends P₂Se₆ groups"}, {"frequency_cm-1": 144, "symmetry": "Bu (⊥ b)", "relative_intensity": 1, "raman_active": false, "kinetic_energy": "Se 78%", "motion": "bends P₂Se₆ groups"}, {"frequency_cm-1": 146, "symmetry": "Bu (⊥ b)", "relative_intensity": 0, "raman_active": false, "kinetic_energy": "Se 58%, P 27%", "motion": "bends P₂Se₆ groups"}, {"frequency_cm-1": 146, "symmetry": "Au (∥ b)", "relative_intensity": 1, "raman_active": false, "kinetic_energy": "Se 87%", "motion": "bends P₂Se₆ groups"}, {"frequency_cm-1": 150, "symmetry": "Ag", "relative_intensity": null, "raman_active": true, "kinetic_energy": "Se 99%", "motion": "bends P₂Se₆ groups"}, {"frequency_cm-1": 165, "symmetry": "Bg", "relative_intensity": null, "raman_active": true, "kinetic_energy": "Se 89%", "motion": "bends P₂Se₆ groups"}, {"frequency_cm-1": 166, "symmetry": "Ag", "relative_intensity": null, "raman_active": true, "kinetic_energy": "Se 89%", "motion": "bends P₂Se₆ groups"}, {"frequency_cm-1": 214, "symmetry": "Bu (⊥ b)", "relative_intensity": 100, "raman_active": false, "kinetic_energy": "Mg 84%, Se 16%", "motion": "stretches Mg–Se"}, {"frequency_cm-1": 216, "symmetry": "Au (∥ b)", "relative_intensity": 100, "raman_active": false, "kinetic_energy": "Mg 84%, Se 16%", "motion": "stretches Mg–Se"}, {"frequency_cm-1": 219, "symmetry": "Bg", "relative_intensity": null, "raman_active": true, "kinetic_energy": "Mg 86%", "motion": "stretches Mg–Se"}, {"frequency_cm-1": 222, "symmetry": "Ag", "relative_intensity": null, "raman_active": true, "kinetic_energy": "Se 96%"}, {"frequency_cm-1": 231, "symmetry": "Bg", "relative_intensity": null, "raman_active": true, "kinetic_energy": "Mg 89%", "motion": "stretches Mg–Se"}, {"frequency_cm-1": 233, "symmetry": "Ag", "relative_intensity": null, "raman_active": true, "kinetic_energy": "Mg 88%", "motion": "stretches Mg–Se"}, {"frequency_cm-1": 262, "symmetry": "Bu (⊥ b)", "relative_intensity": 4, "raman_active": false, "kinetic_energy": "Mg 44%, Se 44%", "motion": "stretches Mg–Se"}, {"frequency_cm-1": 340, "symmetry": "Bu (⊥ b)", "relative_intensity": 24, "raman_active": false, "kinetic_energy": "P 45%, Mg 30%, Se 25%", "motion": "stretches Mg–Se"}, {"frequency_cm-1": 442, "symmetry": "Bu (⊥ b)", "relative_intensity": 63, "raman_active": false, "kinetic_energy": "P 81%, Se 19%", "motion": "stretches P–Se antisymmetrically"}, {"frequency_cm-1": 442, "symmetry": "Au (∥ b)", "relative_intensity": 63, "raman_active": false, "kinetic_energy": "P 81%, Se 19%", "motion": "stretches P–Se antisymmetrically"}, {"frequency_cm-1": 454, "symmetry": "Bg", "relative_intensity": null, "raman_active": true, "kinetic_energy": "P 84%", "motion": "stretches P–Se antisymmetrically"}, {"frequency_cm-1": 454, "symmetry": "Ag", "relative_intensity": null, "raman_active": true, "kinetic_energy": "P 84%", "motion": "stretches P–Se antisymmetrically"}, {"frequency_cm-1": 497, "symmetry": "Ag", "relative_intensity": null, "raman_active": true, "kinetic_energy": "P 96%"}]}, "structure": {"cell": {"a": 6.389, "b": 11.071, "c": 7.127, "beta": 106.97}, "sites": [["Mg", "4g", 0, 0.1671, 0], ["P", "4i", 0.447, 0, 0.8371], ["Se", "4i", 0.2512, 0, 0.2505], ["Se", "8j", 0.2468, 0.335, 0.2519]], "relaxed_in": "r²SCAN+rVV10", "starting_structure": "a calculated one from the Alexandria database"}, "ground_state": {"method": "r²SCAN+rVV10", "program": "dft", "energy_above_hull_meV_per_atom": 0, "magnetic_order": "none"}, "notes_on_the_results": {"notes": ["The second strongest line, at 214 cm⁻¹, is 100% as strong as the strongest, so a small error could make them change places.", "The Born charges, as means over directions and each element's atoms, are 2.10 for Mg, 1.86 for P and −1.32 for Se. A line's dipole needn't follow from the mean Born charges, since their principal values run from 1.23 to 2.53 for Mg, from 0.75 to 2.42 for P and from −1.95 to −0.65 for Se."]}, "run_times": {"this_property": ["r²SCAN+rVV10 finite-difference Γ-point phonons with their ground state (10 atoms, 80 k-points): 98 s on 16 vCPUs (Intel Xeon).", "r²SCAN DFPT permittivity and Born charges with their ground state (10 atoms, 80 k-points, 7×7×7 k-mesh for the density and further k-points of its own for the field's response): 71 s on 16 vCPUs (AMD EPYC).", "Together these used 45 vCPU-minutes."]}}